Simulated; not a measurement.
{"title": "A matched pair for the selective deposition of Mo: MoO₂(acac)₂, with no inhibitor, on Ru(0001) and on Si₃N₄", "precursor": "MoO₂(acac)₂ [bis(acetylacetonato)dioxomolybdenum]", "co-reactant": "H₂ [hydrogen]", "series": ["Selective deposition: MoO₂(acac)₂ [bis(acetylacetonato)dioxomolybdenum], with no inhibitor, on two surfaces. The first is each member in turn, and the second is amorphous Si₃N₄ with 4.3 NH₂ and 4.3 NH per nm²", "Selective deposition: each precursor, with no inhibitor, on two surfaces. The first is bare Ru(0001), and the second is amorphous Si₃N₄ with 4.3 NH₂ and 4.3 NH per nm²"], "method": "Plane-wave PAW DFT, on periodic slabs. Learned potentials quenched any glass and proposed the poses and paths, and r²SCAN+rVV10 refined the lowest, so it gives the structures, bond lengths and charges. The other functionals' energies are single points on those structures, with hybrids only where the slab has a gap. A lower pose or path may exist, and only a few sorts of first reaction were searched.", "known_errors": "Such calculations failed our test of whether they predict a measured selectivity. A kinetic rule, which we fixed beforehand, turned their energies into a call of growth on one surface, on the other, or with no selectivity. It was right for 22 of 50 published cases (44%), where always saying “no selectivity” is right for 25. Of the 25 selective cases it got 6 and had 3 backwards, and it called 9 of the other 25 selective. Where all the functionals agreed it was right for 19 of 38. On 24 further cases it got 11, as does that same guess. This tests the slabs, the energies and that rule together, and says nothing of any one energy's accuracy. The simpler comparisons of rates that are given here weren't tested themselves, and neither they nor the methods' agreement should be read as a forecast of whether or where a film grows. Each surface is one small, ideal patch, which is taken to stay as it is. A rate is that of the most reactive site that was found, however scarce, so a face with few such sites can seem as reactive as one with many. Steps, grain boundaries, dirt, later reactions, the precursor's decomposition in the gas and the growth of nuclei are left out, so a ratio of first steps' rates isn't a film's selectivity. This method's transition states missed our check against measurements: r²SCAN+rVV10 put 18 of 19, mostly of small molecules on silicon and metals, lower against the gas than experiments do, and was off by 0.38 eV on average (76% of their mean size, or 3.7 decades in a rate at 250 °C), and rev-vdW-DF2 by 0.30 eV (59%). A second check judged r²SCAN+rVV10's mean errors by pass marks that we fixed beforehand. Its measurements are mostly of small molecules, and its desorptions mostly of weakly bound ones, near 200 K. The 55 free-energy barriers to desorption from metals were 22% off, mostly too high, which passes, but is no better than guessing one value for all (rev-vdW-DF2 was 30% off, mostly too low, and misses). Without Au and Ag r²SCAN+rVV10's error is 32%, which would miss. The 31 on bare oxides and graphite were 18% off, which passes (rev-vdW-DF2 was 29% off, and misses). The 20 prefactors of desorption were 1.5 decades off, mostly too high, which only just passes, but is no better than guessing one value for all. The 16 free-energy barriers to a first reaction on metals were 26% off, mostly too low, which misses (rev-vdW-DF2 was 26% off, mostly too low, and misses). The 14 free-energy barriers to a layer's decomposition on metals were 51% off, mostly too high, which misses, and is no better than guessing one value for all (rev-vdW-DF2 was 50% off, and misses). The worst was four times too high, in a perfect layer that left its fragments no free site, and 3 more layers gave no value. The 10 chances that a precursor reacts at a collision were 4.2 decades off, too high in 8, which misses, and is no better than guessing one value for all (rev-vdW-DF2 was 4.0 decades off, too high in 8, and misses). About half of those references are our estimates from the dose that saturates a face, whereas the calculation is for its best site. The 12 chances that H₂ or CH₄ reacts at a collision with a metal were 1.6 decades off, too high in 12, which passes (rev-vdW-DF2 was 1.0 decades off, too high in 10, and passes). The 43 full layers' densities were 27% off, which misses. On metals the outcome was right for 42 of 43 molecules that react on heating, and 18 of 27 that leave whole, which misses. Another 5 of its slowest cases hadn't ended. No rate was checked for a precursor of Mo, Ru or Hf, on a native oxide, or for any precursor on a layer. The Si₃N₄ slab isn't in its lowest form. The values here count from the slab as it was prepared, unless they say otherwise.", "definitions": "Energies are electronic ones, in eV, with no zero-point term. A binding energy, a top and a reaction energy count from the surface and the molecule apart, and are negative where they lie lower. A reaction's top is its highest saddle, or what stands in for one, and its products may lie higher still. Its barrier is that top above the whole molecule's bound state, as it's given. No barrier was searched between that state and the gas or a path's start, so the desorption barrier is taken as the binding's size. A reaction's values are those of the site where its path was followed, and its product may lie lower at another. A table of the fastest reaction's rates takes each method's own fastest at each temperature. A star marks what is bound to the surface, and ·H a molecule or ligand that has taken up a hydrogen.", "rates": {"about": "Rates are by transition-state theory, from each named method's energies on r²SCAN+rVV10's structures, with a value for each temperature. The spread is the range of the methods' logarithms. rev-vdW-DF2 and optB88-vdW are close kin, so their agreement shows little. Gases are ideal, with their translation, rigid rotation, symmetry number and spin. Calculated vibrations are r²SCAN+rVV10's harmonic ones, of the whole molecule and of the surface's light atoms that it engages. A small imaginary one counts as real, and any under 50 cm⁻¹ is raised to that. Estimated vibrations come from a rule of ours, which turns a gas's rigid motions into soft vibrations and is fitted to calculated ones, so their prefactors are only typical ones. On 919 calculated states, most of them outside that fit, it misses the free energy's thermal part by 12% on average (about 13-fold in a rate at 280 °C), and by far more with bulky ligands, so it's shifted to match a like calculated state where there is one. Where H₂ meets a precursor's fragment, the estimate for a top or an added product is instead the median of the like calculated ones, which misses those by 7% on average. Every site is taken to cover 0.2 nm², to match the calculated one, to ignore its neighbours and to trap each molecule that strikes it while it's empty. Desorption follows from that by detailed balance. “At once” marks a constant over kT/h, about 10¹³ s⁻¹, where this theory fails and no spread is given. A reaction's rate is how fast an unreacted site is converted for good, if that were its only reaction. A product can fall back until its by-product leaves, or until a further step uses it up, which is assumed to take a second. Only the time that a site spends unreacted is counted, so a rate can exceed that step's. An H atom that splits off an arriving molecule on a metal is assumed not to return. The rate includes the wait for a molecule, so it can't exceed the collisions, and methods that all reach that limit may still differ on the barrier. Tunnelling, other conformers and a weakly bound molecule's free gliding are left out, so the spread isn't the whole error. These are single steps on an ideal face, and not rates of growth.", "celsius": [150, 250, 350], "pressures_Pa": {"precursor": 10, "co-reactant": 100}}, "surfaces": {"Ru(0001)": {"is": "bare Ru(0001)", "work_function_eV": {"r²SCAN+rVV10": 5.14}}, "Si₃N₄": {"is": "amorphous Si₃N₄ with 4.3 NH₂ and 4.3 NH per nm²", "note": "This is one patch of 1.2 nm² of one glass, whose sites differ from each other and from other patches'. Its top has tetrahedra that share an edge, which may be unusually reactive.", "slab's_band_edges_from_the_vacuum_eV": {"r²SCAN+rVV10": {"highest_filled": -4.53, "lowest_empty": -0.76}, "HSE06-D3(BJ)": {"highest_filled": -5.15, "lowest_empty": -0.75}}}}, "precursor_on_the_clean_surfaces": {"Ru(0001)": {"cell": "1.57 nm², 100 atoms before the gas, 3×3 k-points and 540 eV", "doubts": ["Some of these results are doubtful; see the notes after them."], "whole_molecule": {"held_by": "2 bonds between its Mo and the face's Ru, 5 bonds between its O and the face's Ru and 3 bonds between its C and the face's Ru", "shortest_distances_Å": {"its Mo to the face's Ru": 2.72, "its O to the face's Ru": 2.01, "its C to the face's Ru": 2.22}, "its_most_stretched_bond": "Mo–O, by 21%", "bader_charge_of_the_bound_molecule_e": -1.15, "binding_energy_eV": {"r²SCAN+rVV10": -3.94, "rev-vdW-DF2": -3.2, "optB88-vdW": -3.15, "spread": "0.79 eV (20%)"}, "vibrations": "calculated", "desorption": {"log10_prefactor_per_second_at_250_C": 22.1, "log10_rate_constant_per_second": {"r²SCAN+rVV10": [-24.9, -15.9, -9.8], "rev-vdW-DF2": [-16.1, -8.8, -3.9], "optB88-vdW": [-15.5, -8.3, -3.4], "spread": [9.4, 7.6, 6.4]}}}, "fastest_reaction_by_r²SCAN+rVV10_at_250_C": {"equation": "MoO₂(acac)₂ → C₁₀H₁₃MoO₆* + H*, by C–H scission", "doubts": ["Some of these results are doubtful; see the notes after them."], "sort": "scission of one of its C–H bonds", "lengths_at_its_top_Å": {"C–H, parting": 1.39}, "bader_charge_of_the_gas's_atoms_at_its_end_e": -1.47, "barrier_eV": {"r²SCAN+rVV10": 0.17, "rev-vdW-DF2": 0.13, "optB88-vdW": 0.23, "spread": "0.10 eV (59%)"}, "top_eV": {"r²SCAN+rVV10": -3.76, "rev-vdW-DF2": -3.07, "optB88-vdW": -2.92, "spread": "0.84 eV (22%)"}, "reaction_energy_eV": {"r²SCAN+rVV10": -4.72, "rev-vdW-DF2": -3.93, "optB88-vdW": -3.8, "spread": "0.92 eV (19%)"}, "vibrations": "calculated", "log10_prefactor_per_second_at_250_C": 13.7, "notes_on_the_results": {"doubts": ["Its reaction energy is that of a lower form of the product, to which no way was calculated."]}}, "log10_rate_of_the_fastest_reaction_per_site_per_second": {"r²SCAN+rVV10": [4.2, 4.1, 4.1], "rev-vdW-DF2": [4.2, 4.1, 4.1], "optB88-vdW": [4.2, 4.1, 4.1], "spread": [0.0, 0.0, 0.0]}, "other_reactions": [{"equation": "MoO₂(acac)₂ → MoO(acac)₂* + O*", "doubts": ["Some of these results are doubtful; see the notes after them."], "r²SCAN+rVV10": {"top_eV": -3.73, "reaction_energy_eV": -4.02}, "notes_on_the_results": {"doubts": ["At 250 °C its product mostly falls back.", "Its top has no imaginary vibration among the atoms that were moved, so it's very flat, or needs more of the face to move."]}}, {"equation": "MoO₂(acac)₂ → MoO₂(acac)* + acac*", "doubts": ["Some of these results are doubtful; see the notes after them."], "r²SCAN+rVV10": {"top_eV": -3.35, "reaction_energy_eV": -4.48}, "notes_on_the_results": {"doubts": ["Its saddle is DFT's version of a proposed path's top, and wasn't joined to the reactants and the product, so a higher one may lie on the way."]}}], "notes_on_the_results": {"doubts": ["The bound molecule has a bond far longer than in the gas (Mo–O, by 21%), so it's only loosely called whole."]}}, "Si₃N₄": {"cell": "2.33 nm², 210 atoms before the gas, 1×1 k-points and 540 eV", "doubts": ["Some of these results are doubtful; see the notes after them."], "whole_molecule": {"held_by": "1 hydrogen bond between its O and the face's H", "shortest_distances_Å": {"its O to the face's H": 2.16}, "bader_charge_of_the_bound_molecule_e": -0.04, "binding_energy_eV": {"r²SCAN+rVV10": -1.21, "rev-vdW-DF2": -1.01, "optB88-vdW": -1.36, "HSE06-D3(BJ)": -1.36, "spread": "0.35 eV (29%)"}, "vibrations": "calculated", "desorption": {"log10_prefactor_per_second_at_250_C": 19.5, "log10_rate_constant_per_second": {"r²SCAN+rVV10": [6.3, 8.9, 10.6], "rev-vdW-DF2": [8.6, 10.7, 12.1], "optB88-vdW": [4.5, 7.4, 9.3], "HSE06-D3(BJ)": [4.5, 7.4, 9.3], "spread": [4.1, 3.3, 2.8]}}}, "fastest_reaction_by_r²SCAN+rVV10_at_250_C": {"equation": "N–H* + MoO₂(acac)₂ → N–MoO₂(acac)* + Hacac", "doubts": ["Some of these results are doubtful; see the notes after them."], "sort": "exchange of its acac with the face's N–H", "lengths_at_its_top_Å": {"N–H, parting": 1.5, "H–O, forming": 1.1, "Mo–N, forming": 2.06}, "barrier_eV": {"r²SCAN+rVV10": 0.72, "rev-vdW-DF2": 0.68, "optB88-vdW": 0.71, "HSE06-D3(BJ)": 0.66, "spread": "0.06 eV (8%)"}, "top_eV": {"r²SCAN+rVV10": -0.49, "rev-vdW-DF2": -0.33, "optB88-vdW": -0.65, "HSE06-D3(BJ)": -0.7, "ωB97M-V": -0.49, "spread": "0.37 eV (76%)"}, "reaction_energy_with_the_by_product_in_the_gas_eV": {"r²SCAN+rVV10": -0.03, "rev-vdW-DF2": -0.05, "optB88-vdW": -0.16, "HSE06-D3(BJ)": -0.38, "ωB97M-V": -0.02, "spread": "0.36 eV"}, "the_same_with_the_product_settled_to_a_lower_form_which_the_rates_do_not_use_eV": {"r²SCAN+rVV10": -0.21, "rev-vdW-DF2": -0.21, "optB88-vdW": -0.33, "HSE06-D3(BJ)": -0.59, "ωB97M-V": -0.25, "spread": "0.38 eV (181%)"}, "desorption_barrier_of_the_by_product_eV": {"r²SCAN+rVV10": 0.81, "rev-vdW-DF2": 0.62, "optB88-vdW": 0.84, "HSE06-D3(BJ)": 0.69, "ωB97M-V": 0.86, "spread": "0.24 eV (30%)"}, "vibrations": "calculated", "log10_prefactor_per_second_at_250_C": 12.6, "notes_on_the_results": {"doubts": ["Another proposed path, which might be lower, came to nothing in DFT."]}}, "log10_rate_of_the_fastest_reaction_per_site_per_second": {"r²SCAN+rVV10": [3.0, 1.9, 1.1], "rev-vdW-DF2": [1.2, 0.4, -0.2], "optB88-vdW": [4.0, 3.3, 2.4], "HSE06-D3(BJ)": [4.1, 3.7, 2.8], "spread": [2.9, 3.3, 3.0]}, "other_reactions": [{"equation": "N–H* + MoO₂(acac)₂ → N–MoO(OH)(acac)₂*", "doubts": ["Some of these results are doubtful; see the notes after them."], "r²SCAN+rVV10": {"top_eV": -0.32, "reaction_energy_eV": -0.7}, "notes_on_the_results": {"doubts": ["At 250 °C its product mostly falls back.", "Its reaction energy is that of a lower form of the product, to which no way was calculated."]}}], "notes_on_the_results": {"doubts": ["D3's coefficients for Mo switch near these structures, by a step of about 0.13 eV for each such atom, so HSE06-D3(BJ)'s values are less sure."]}}}, "co_reactant_on_the_clean_surface": {"Ru(0001)": {"cell": "1.01 nm², 64 atoms before the gas, 3×3 k-points and 510 eV", "doubts": ["Some of these results are doubtful; see the notes after them."], "whole_molecule": {"held_by": "2 bonds between its H and the face's Ru", "shortest_distances_Å": {"its H to the face's Ru": 1.7}, "its_most_stretched_bond": "H–H, by 28%", "bader_charge_of_the_bound_molecule_e": -0.07, "binding_energy_eV": {"r²SCAN+rVV10": -0.68, "rev-vdW-DF2": -0.51, "optB88-vdW": -0.43, "spread": "0.25 eV (37%)"}, "vibrations": "calculated", "desorption": {"log10_prefactor_per_second_at_250_C": 14.7, "log10_rate_constant_per_second": {"r²SCAN+rVV10": [7.1, 8.5, 9.5], "rev-vdW-DF2": [9.1, 10.2, 10.9], "optB88-vdW": [10.1, 11.0, 11.6], "spread": [3.0, 2.5, 2.1]}}}, "fastest_reaction_by_r²SCAN+rVV10_at_250_C": {"equation": "H₂ → H* + H*", "doubts": ["Some of these results are doubtful; see the notes after them."], "sort": "scission of its H–H bond", "lengths_at_its_top_Å": {"H–H, parting": 1.17}, "bader_charge_of_the_gas's_atoms_at_its_end_e": -0.56, "barrier_eV": {"r²SCAN+rVV10": 0.02, "rev-vdW-DF2": 0.03, "optB88-vdW": 0.04, "spread": "0.02 eV"}, "top_eV": {"r²SCAN+rVV10": -0.66, "rev-vdW-DF2": -0.48, "optB88-vdW": -0.38, "spread": "0.28 eV (42%)"}, "reaction_energy_eV": {"r²SCAN+rVV10": -1.38, "rev-vdW-DF2": -1.17, "optB88-vdW": -1.04, "spread": "0.34 eV (25%)"}, "vibrations": "calculated", "notes_on_the_results": {"doubts": ["By r²SCAN+rVV10 at 250 °C its H could return within a second, so its rate holds only if that H is carried off."]}}, "log10_rate_of_the_fastest_reaction_per_site_per_second": {"r²SCAN+rVV10": [6.3, 6.2, 6.2], "rev-vdW-DF2": [6.3, 6.2, 6.2], "optB88-vdW": [6.3, 6.2, 6.2], "spread": [0.0, 0.0, 0.0]}, "notes_on_the_results": {"doubts": ["The bound molecule has a bond far longer than in the gas (H–H, by 28%), so it's only loosely called whole."]}}}, "co_reactant_on_what_the_precursor_leaves_at_250_C": {"Si₃N₄": {"the_fragment": "It's the product of N–H* + MoO₂(acac)₂ → N–MoO₂(acac)* + Hacac. The fragment is taken as given. By r²SCAN+rVV10 at 250 °C and 10 Pa it forms at 10^1.9 s⁻¹ for each site. That first reaction has doubts of its own. An atom that is called the face's may be the fragment's.", "cell": "2.33 nm², 226 atoms before the gas, 1×1 k-points and 540 eV", "whole_molecule": {"held_by": "no bond or hydrogen bond, going by distances", "shortest_distances_Å": {"its H to the face's N": 2.73}, "bader_charge_of_the_bound_molecule_e": -0.01, "binding_energy_eV": {"r²SCAN+rVV10": -0.07, "rev-vdW-DF2": -0.06, "optB88-vdW": -0.09, "HSE06-D3(BJ)": -0.08, "ωB97M-V": -0.08, "spread": "0.03 eV"}, "vibrations": "calculated", "desorption": {"log10_rate_constant_per_second": {"r²SCAN+rVV10": ["at once", "at once", "at once"], "rev-vdW-DF2": ["at once", "at once", "at once"], "optB88-vdW": ["at once", "at once", "at once"], "HSE06-D3(BJ)": ["at once", "at once", "at once"], "ωB97M-V": ["at once", "at once", "at once"]}}}, "fastest_reaction_by_r²SCAN+rVV10_at_250_C": {"equation": "MoO₂(acac)* + H₂ → MoHO₂* + Hacac", "sort": "transfer of its hydrogen to the fragment's acac", "lengths_at_its_top_Å": {"H–H, parting": 0.94, "H–O, forming": 1.29, "Mo–H, forming": 1.92}, "barrier_eV": {"r²SCAN+rVV10": 1.35, "rev-vdW-DF2": 1.3, "optB88-vdW": 1.36, "HSE06-D3(BJ)": 1.35, "ωB97M-V": 1.52, "spread": "0.22 eV (16%)"}, "top_eV": {"r²SCAN+rVV10": 1.28, "rev-vdW-DF2": 1.24, "optB88-vdW": 1.28, "HSE06-D3(BJ)": 1.27, "ωB97M-V": 1.44, "spread": "0.20 eV (16%)"}, "reaction_energy_with_the_by_product_in_the_gas_eV": {"r²SCAN+rVV10": 1.28, "rev-vdW-DF2": 1.13, "optB88-vdW": 1.38, "HSE06-D3(BJ)": 1.12, "ωB97M-V": 1.2, "spread": "0.26 eV (20%)"}, "desorption_barrier_of_the_by_product_eV": {"r²SCAN+rVV10": 0.21, "rev-vdW-DF2": 0.07, "optB88-vdW": 0.29, "HSE06-D3(BJ)": 0.15, "ωB97M-V": 0.17, "spread": "0.22 eV (105%)"}, "vibrations": "calculated", "log10_prefactor_per_second_at_250_C": 10.8}, "log10_rate_of_the_fastest_reaction_per_site_per_second": {"r²SCAN+rVV10": [-12.2, -9.2, -7.2], "rev-vdW-DF2": [-11.8, -8.9, -6.9], "optB88-vdW": [-12.2, -9.2, -7.2], "HSE06-D3(BJ)": [-12.1, -9.1, -7.1], "ωB97M-V": [-14.2, -10.8, -8.5], "spread": [2.4, 1.9, 1.6]}, "other_reactions": [{"equation": "MoO₂(acac)* + H₂ → MoHO(OH)(acac)*", "r²SCAN+rVV10": {"top_eV": 1.42, "reaction_energy_eV": 0.31}, "notes_on_the_results": {"doubts": ["At 250 °C its product mostly falls back."]}}]}}, "comparison": {"about": "These are calculated steps on ideal slabs, and no forecast of whether or where a film grows, even where the methods agree. A rule that we built on such steps called 22 of 50 published cases of selective deposition rightly (44%), where always saying “no selectivity” gets 25. What follows comes from the same states as the rates above. The precursor's uptake is how often an empty site gains it for at least a second. Where the bound molecule stays that long, every collision is assumed to count, less any that a calculated saddle before that state turns back. Otherwise it's the collisions times the chance of its likeliest reaction that leaves its central atom there. It has a range where a product can fall back or carry that atom off, or where the whole molecule, if it ignored its neighbours, would fill most sites but leaves within a second, as the further step that uses that state up takes a second or no time. Where r²SCAN+rVV10 has a by-product leave within that second, its calculated exit is the further step, and gives no range.", "log10_of_the_precursor's_uptake_on_Ru(0001)_over_that_on_Si₃N₄": {"r²SCAN+rVV10": [1.2, 2.2, 3.0], "rev-vdW-DF2": [3.0, 3.8, 4.2], "optB88-vdW": [0.1, 0.8, 1.7], "spread": [2.9, 3.0, 2.5]}, "at_250_C": "By r²SCAN+rVV10, on Ru(0001) the precursor binds by 3.9 eV and stays, and is assumed to be taken up at every collision, which is an upper limit, as any barrier on its way in is left out. On Ru(0001) its bound state already has a bond far longer than in the gas, and so is partly reacted. On Si₃N₄ the precursor is taken up by reacting (N–H* + MoO₂(acac)₂ → N–MoO₂(acac)* + Hacac), at about 10^2 s⁻¹. On Si₃N₄ that reaction may have an easier way than the one that is given, so the rate may be too low. Its calculated uptake is at least tenfold faster on Ru(0001) by r²SCAN+rVV10 and rev-vdW-DF2, but within tenfold on the two by optB88-vdW. It's over 1 s⁻¹ on both by all 3 methods."}}